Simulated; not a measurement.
{"formula": "KGaBr6", "space_group": "P1", "property": "refractive index and optical absorption", "method": {"name": "r²SCAN+rVV10 by independent particles, moved to HSE06's gap, without excitons, local fields, phonons or spin–orbit coupling", "program": "dft", "known_error": "In our tests on 54 crystals with direct gaps over 1.2 eV, it missed the refractive index measured below the gap by 3% on average, while Abbe numbers were about a quarter too high, and absorption near the edge was often only half the measured."}, "notes": ["Local fields, which are strong in a molecule or a molecular ion, would lower the index most along its bonds, and can halve the birefringence.", "The onsets share the error of HSE06's gap. In our tests on 31 oxides and halides of Zn, Cd, Ga, In, Ge, Sn or Sb, HSE06's gap was nearly always narrower than the measured one, by 0.55 eV on average.", "Coordinates of k are in the reciprocal axes of the conventional cell.", "The remaining notes are on the crystal's structure and ground state.", "The gap of a halide in r²SCAN+rVV10 is typically 25 to 35% too narrow, by our tests."], "caution": "Some of these results are doubtful; see the notes after them.", "values": {"refractive_index_at_long_wavelengths": 1.9, "electronic_permittivity": 3.65, "refractive_index_at_589_nm": 1.98, "refractive_index_at_589_nm_by_polarisation": {"at 28° from c": 1.75, "at 28° from b": 1.79, "at 43° from a": 2.41}, "birefringence_at_long_wavelengths": 0.504, "birefringence_at_589_nm": 0.66, "abbe_number": 12, "onset_of_direct_absorption_at_1_per_μm_eV": 3.39, "onset_above_band_gap_eV": 0.05, "onset_of_direct_absorption_at_10_per_μm_eV": 3.47, "direct_absorption_at_589_nm_per_μm": 0, "efficiency_of_an_ideal_solar_cell_0.5_μm_thick_by_direct_absorption_percent": 1.7}, "structure": {"cell": {"a": 5.73, "b": 6.87, "c": 7.692, "alpha": 83.21, "beta": 105.72, "gamma": 113.04}, "sites": [["K", "1a", 0, 0, 0], ["Ga", "1a", 0.1387, 0.9339, 0.5344], ["Br", "1a", 0.2699, 0.7739, 0.3515], ["Br", "1a", 0.2139, 0.5422, 0.9122], ["Br", "1a", 0.475, 0.1131, 0.7798], ["Br", "1a", 0.5807, 0.5021, 0.1299], ["Br", "1a", 0.9623, 1.1727, 0.3731], ["Br", "1a", 0.8182, 0.6599, 0.6613]], "relaxed_in": "r²SCAN+rVV10", "starting_structure": "a calculated one from the Open Quantum Materials Database"}, "ground_state": {"method": "r²SCAN+rVV10", "program": "dft", "energy_above_hull_meV_per_atom": 28, "magnetic_order": "none"}, "notes_on_the_results": {"notes": ["Every transition is moved up by 0.88 eV, which makes the least direct gap 3.39 eV, as in HSE06. The band gap in HSE06 is 3.33 eV, and without phonons nothing is absorbed between the two.", "The transition across r²SCAN+rVV10's least direct gap, at a point near k = (−0.33, 0.39, 0.13), is weak: its Kane energy 2|p|²/m is 0.11 eV, as a mean over polarisations. The first transition at that point whose mean Kane energy is 1 eV or more lies 0.46 eV higher. But absorption is strong just above that gap, so the transition across the least direct gap doesn't describe the edge.", "Some polarisation reaches 1 per μm at 3.39 eV, and at 3.57 eV all of them do, a spread of 0.18 eV. The first polarisation lies at 37° from a and the last at 24° from c, 82° apart.", "Up to 10 eV, the mean ε₂, smoothed by 0.1 eV, has peaks of 5.0 at 3.9 eV, 1.7 at 5.0 eV, 1.7 at 6.3 eV and 5.0 at 7.9 eV.", "The mean indices, the absorption, its onsets and the efficiency are from n and k averaged over the three principal polarisations, whose permittivities are the eigenvalues of the complex tensor. The electronic permittivity is the mean of those eigenvalues in the static limit, and so needn't be the mean index squared.", "Spin–orbit coupling, which is left out, narrows the band gap by 0.09 eV, and may move the onsets by as much.", "The remaining notes are on the crystal's structure and ground state.", "The crystal's relaxation moved far from the starting structure."]}, "run_times": {"this_property": ["HSE06 single point with band energies (8 atoms, 48 k-points, bands at 9 k-points): 21 s on 16 vCPUs (Intel Xeon).", "r²SCAN+rVV10 single point with independent-particle optics (8 atoms, 60 k-points, 79 bands, k·p interpolation between the k-points): 33 s on 4 vCPUs (AMD EPYC).", "r²SCAN+rVV10 single point with independent-particle optics (8 atoms, 60 k-points, 1 k-point for the optics, 20 empty bands): 32 s on 4 vCPUs (AMD EPYC).", "Together these used 9.9 vCPU-minutes."]}}